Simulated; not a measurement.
{"material": "amorphous SiO₂/largely crystalline HfO₂ with an oxide layer of 50% In and 50% U", "family": "dipole layers between amorphous silica and largely crystalline hafnia", "design": {"dopant": "U", "codopant": "In", "share": 50}, "added_cations_1e14_per_cm2": {"In": 3.63, "U": 3.63}, "method": "Learned potentials made this structure. NEP89 quenched the two films, and PET-MAD relaxed them, and then, with every mass set to 25 u, melted the middle of the stack at 5000 K, held it at 3200 K for 4.5 ps, cooled it to 1400 K in 9 ps and then to 100 K, and relaxed it. r²SCAN at 500 eV (PAW, Γ point, dipole correction) then relaxed it for up to 12 steps, towards 0.12 eV/Å. Atoms tagged 0 stayed where the potentials put them, and those tagged 2 moved as one body. The undoped stacks' and crystalline oxides' values were calculated beforehand in the DFT code, with the same PAW files. A threshold shift is the vacuum step of a blank, which is the same stack with a layer of HfO₂, less this stack's.", "check_against_measurements": "This method missed its check: for six elements, differences between mean shifts were 0.32 V off, where 0.25 was allowed and predicting no change gives 0.44. That supports a large change's direction, and not its size. The other quantities are unchecked. No measured shift was compared for In. No measured shift was compared for U.", "limits": "There is no silicon channel, gate metal or fixed charge, and the layer was put at the interface by hand. The potentials have no explicit long-range electrostatics. PET-MAD's energies favour large dipoles more than r²SCAN's do, so it probably exaggerates differences between layers. The slab's free faces can set its gap. The melt's height is fixed by an assumed volume for each oxide, which the added thickness mostly repeats.", "note": "This is one small glass. Its step scatters from glass to glass by 0.6 to 1.2 V, depending on the layer, so only the mean of many is a prediction. A state's shares are as the DFT code divides it among the atoms, and another division would give other shares.", "zero_of_the_shifts": "The blank only adds HfO₂ to HfO₂, which should shift nothing, yet its vacuum step lies 0.26 ± 0.05 V from that of the stack with no layer, for an unknown cause. So the zero of these shifts is unsure by about that much, and those from the blank were mostly more negative than the measured ones. This layer's mean shift is negative from the blank and positive from the stack with no layer, so the calculation doesn't show which way it moves a threshold.", "threshold_shift_of_all_cells_V": {"mean": -0.14, "standard_error": 0.062, "cells": 125, "mean_from_the_stack_with_no_layer": 0.115}, "r2SCAN": {"vacuum_step_hafnia_less_silica_eV": -1.756, "slab_gap_eV": 1.433, "highest_filled_state_shares": {"Si": 0.02, "O": 0.94, "Hf": 0.03, "In": 0.0, "U": 0.0}, "lowest_empty_state_shares": {"Si": 0.0, "O": 0.08, "Hf": 0.0, "In": 0.0, "U": 0.92}, "threshold_shift_V": 0.515, "largest_force_left_eV_per_angstrom": 0.044, "dopants": {"In": {"effective_coordination_number": 4.77, "oxygen_bond_angstrom": 2.139, "share_of_its_oxygens_on_Si": 0.35, "share_of_its_oxygens_on_Hf": 0.45}, "U": {"effective_coordination_number": 4.61, "oxygen_bond_angstrom": 2.009, "share_of_its_oxygens_on_Si": 0.17, "share_of_its_oxygens_on_Hf": 0.44}}, "Si_O_Si_bridges": 41, "oxygens_on_one_Si": 14, "O_O_bonds": 0}, "structure_from_the_learned_potentials": {"cell_angstrom": [10.5, 10.5, 30.0], "elements": "Si Si O O O O Si Si O Si Si Si O O Si O O O O O Si Si Si O Si Si O O Si Si O Si O O O O O Si Si O O O O O O O O O O O Si O Si O O O Si O O O Si O O O O O O O O Si Si O O O O O Hf Hf Hf O O O Hf O O O O O Hf O Hf O Hf O O O O Hf O O Hf O Hf Hf Hf O O Hf Hf O Hf O O O O O Hf O O O O O Hf Hf Hf O Hf O Hf O O O O O O Hf O O O O O Hf O Hf O O O O In O O O O U O O O U In O O O In O O O U O U In", "tags": "11101110100010000010101010011111000100001110011001001010010111100110010111211111121212222121212112221222111211222212111221212112221111222222112111111111111111111111111111", "positions_angstrom": [[10.062, 8.576, 12.808], [8.336, 0.887, 9.38], [2.038, 5.811, 9.823], [2.651, 1.291, 7.394], [1.643, 0.044, 10.436], [6.032, 8.917, 12.543], [3.269, 10.312, 10.411], [8.625, 1.405, 6.285], [2.433, 6.382, 14.816], [2.862, 2.906, 7.325], [1.826, 6.92, 8.678], [10.411, 3.842, 6.235], [3.654, 8.952, 11.218], [6.499, 3.457, 7.558], [7.624, 4.631, 7.602], [4.256, 3.054, 6.404], [7.015, 5.874, 6.778], [8.949, 10.359, 5.862], [3.834, 1.103, 11.165], [7.37, 8.236, 5.737], [0.438, 8.35, 16.747], [3.783, 0.12, 7.432], [2.726, 4.364, 10.171], [3.461, 9.398, 6.401], [7.363, 8.024, 12.025], [7.291, 8.768, 8.943], [8.755, 1.414, 7.928], [8.492, 9.138, 12.624], [5.126, 3.764, 14.407], [7.945, 3.939, 10.483], [4.216, 4.202, 15.666], [4.53, 8.224, 12.335], [2.096, 7.242, 5.532], [6.136, 8.044, 8.053], [7.091, 1.838, 5.799], [3.683, 8.312, 13.71], [9.135, 4.276, 7.148], [0.604, 6.722, 6.019], [6.324, 7.329, 6.589], [3.176, 3.6, 8.783], [0.634, 1.893, 13.071], [10.032, 7.132, 16.24], [7.954, 2.26, 10.203], [7.843, 4.937, 9.166], [9.776, 2.42, 5.653], [7.458, 8.037, 10.394], [0.146, 8.509, 11.336], [1.421, 3.504, 6.818], [3.222, 7.095, 7.855], [9.285, 4.282, 11.265], [3.409, 7.758, 6.376], [8.639, 8.682, 7.984], [5.314, 5.204, 11.8], [4.869, 7.239, 5.868], [5.186, 5.0, 13.393], [10.0, 7.893, 5.754], [8.78, 8.806, 6.335], [1.214, 8.403, 9.123], [7.026, 10.352, 9.191], [6.615, 4.393, 11.311], [3.066, 7.818, 15.154], [3.392, 0.06, 17.321], [1.762, 3.587, 11.239], [5.224, 0.85, 7.208], [3.758, 9.966, 8.893], [4.317, 2.485, 13.796], [5.032, 6.812, 11.674], [0.204, 5.249, 5.398], [0.657, 6.54, 7.636], [0.465, 9.492, 10.097], [5.748, 2.313, 6.686], [9.622, 10.446, 9.88], [0.606, 3.822, 18.719], [6.063, 2.474, 20.775], [8.022, 2.47, 24.596], [7.658, 6.664, 12.792], [7.644, 5.584, 18.552], [5.021, 4.553, 20.504], [5.396, 7.654, 20.41], [9.223, 4.513, 14.471], [8.872, 1.488, 19.606], [2.772, 5.975, 24.59], [0.063, 7.728, 20.24], [10.464, 2.473, 24.539], [10.498, 2.462, 15.842], [8.024, 5.969, 24.591], [2.766, 9.474, 24.594], [10.418, 7.726, 22.582], [9.169, 7.722, 24.169], [6.034, 4.354, 18.806], [6.582, 9.47, 23.069], [0.817, 2.488, 20.924], [9.17, 0.719, 24.171], [0.936, 6.008, 20.938], [7.695, 4.216, 22.779], [4.299, 7.77, 16.186], [8.359, 4.023, 19.931], [3.916, 0.721, 24.169], [5.168, 0.72, 22.584], [7.697, 0.718, 22.783], [8.656, 6.502, 14.717], [5.169, 7.719, 22.582], [3.916, 7.723, 24.166], [3.918, 4.222, 24.171], [10.3, 0.563, 20.51], [1.198, 9.428, 20.885], [4.032, 6.265, 20.403], [1.332, 5.975, 23.063], [6.223, 7.749, 16.625], [7.095, 9.397, 17.099], [6.582, 5.969, 23.068], [7.696, 7.721, 22.781], [5.168, 4.22, 22.586], [10.42, 0.721, 22.583], [0.96, 0.729, 18.845], [10.465, 5.974, 24.536], [8.37, 2.985, 15.687], [7.342, 8.113, 14.932], [10.103, 9.797, 16.719], [2.446, 7.725, 22.775], [2.447, 0.724, 22.778], [6.424, 9.406, 21.052], [6.581, 2.467, 23.069], [8.392, 10.345, 18.12], [1.33, 9.474, 23.064], [5.366, 2.127, 17.348], [7.237, 2.583, 18.81], [10.46, 9.474, 24.538], [1.333, 2.473, 23.066], [2.771, 2.474, 24.595], [9.329, 6.338, 19.483], [6.629, 0.579, 19.021], [9.305, 9.359, 19.786], [6.55, 5.958, 20.968], [5.207, 9.47, 24.536], [9.169, 4.218, 24.166], [5.213, 2.47, 24.543], [5.215, 5.974, 24.542], [8.018, 9.47, 24.602], [2.447, 4.223, 22.779], [0.975, 8.181, 18.357], [10.215, 4.421, 20.399], [10.419, 4.219, 22.581], [5.298, 0.486, 20.436], [3.246, 3.846, 19.849], [8.111, 1.511, 17.101], [1.721, 3.982, 14.148], [5.451, 0.199, 15.072], [7.243, 10.079, 14.346], [10.154, 7.19, 13.563], [0.312, 9.703, 13.698], [2.541, 2.666, 16.961], [2.407, 0.851, 14.83], [4.155, 1.39, 16.06], [7.449, 6.149, 16.517], [1.807, 8.638, 15.857], [4.215, 9.213, 19.844], [2.091, 4.65, 15.895], [2.707, 2.126, 12.514], [2.343, 5.485, 17.45], [8.695, 1.059, 14.543], [6.58, 3.243, 14.874], [0.022, 3.89, 12.748], [4.103, 4.536, 10.984], [3.427, 1.196, 19.87], [6.349, 7.235, 18.628], [0.331, 0.811, 14.892], [8.197, 3.938, 17.42], [2.116, 2.503, 19.058], [2.467, 9.644, 18.941]]}, "structure_after_r2SCAN": {"cell_angstrom": [10.5, 10.5, 30.0], "elements": "Si Si O O O O Si Si O Si Si Si O O Si O O O O O Si Si Si O Si Si O O Si Si O Si O O O O O Si Si O O O O O O O O O O O Si O Si O O O Si O O O Si O O O O O O O O Si Si O O O O O Hf Hf Hf O O O Hf O O O O O Hf O Hf O Hf O O O O Hf O O Hf O Hf Hf Hf O O Hf Hf O Hf O O O O O Hf O O O O O Hf Hf Hf O Hf O Hf O O O O O O Hf O O O O O Hf O Hf O O O O In O O O O U O O O U In O O O In O O O U O U In", "tags": "11101110100010000010101010011111000100001110011001001010010111100110010111211111121212222121212112221222111211222212111221212112221111222222112111111111111111111111111111", "positions_angstrom": [[10.117, 8.355, 12.696], [8.351, 0.863, 9.372], [2.044, 5.805, 9.827], [2.651, 1.291, 7.394], [1.66, -0.049, 10.527], [6.097, 8.763, 12.518], [3.29, 10.259, 10.412], [8.625, 1.405, 6.285], [2.534, 6.145, 14.661], [2.862, 2.906, 7.325], [1.826, 6.92, 8.678], [10.411, 3.842, 6.235], [3.726, 8.898, 11.184], [6.499, 3.457, 7.558], [7.624, 4.631, 7.602], [4.256, 3.054, 6.404], [7.015, 5.874, 6.778], [8.949, 10.359, 5.862], [3.869, 1.064, 11.115], [7.37, 8.236, 5.737], [0.486, 8.02, 16.563], [3.783, 0.12, 7.432], [2.693, 4.338, 10.163], [3.461, 9.398, 6.401], [7.416, 7.889, 11.97], [7.291, 8.768, 8.943], [8.755, 1.414, 7.928], [8.562, 8.94, 12.638], [5.194, 3.626, 14.304], [7.932, 3.895, 10.444], [4.262, 3.989, 15.583], [4.593, 8.119, 12.266], [2.096, 7.242, 5.532], [6.136, 8.044, 8.053], [7.091, 1.838, 5.799], [3.743, 8.164, 13.639], [9.135, 4.276, 7.148], [0.604, 6.722, 6.019], [6.324, 7.329, 6.589], [3.176, 3.6, 8.783], [0.601, 1.695, 12.936], [10.157, 6.748, 16.053], [7.975, 2.227, 10.196], [7.843, 4.937, 9.166], [9.776, 2.42, 5.653], [7.487, 8.003, 10.356], [0.103, 8.352, 11.192], [1.421, 3.504, 6.818], [3.222, 7.095, 7.855], [9.253, 4.272, 11.237], [3.409, 7.758, 6.376], [8.639, 8.682, 7.984], [5.31, 5.104, 11.77], [4.869, 7.239, 5.868], [5.307, 4.927, 13.382], [10.0, 7.893, 5.754], [8.78, 8.806, 6.335], [1.259, 8.432, 9.054], [7.026, 10.352, 9.191], [6.547, 4.249, 11.22], [3.142, 7.587, 15.038], [3.393, -0.09, 17.094], [1.7, 3.49, 11.149], [5.224, 0.85, 7.208], [3.758, 9.966, 8.893], [4.399, 2.373, 13.643], [5.051, 6.704, 11.591], [0.204, 5.249, 5.398], [0.657, 6.54, 7.636], [0.474, 9.452, 10.065], [5.748, 2.313, 6.686], [9.65, 10.433, 9.865], [0.713, 3.496, 18.489], [6.118, 2.117, 20.53], [8.076, 2.118, 24.366], [7.728, 6.463, 12.606], [7.726, 5.25, 18.382], [5.073, 4.208, 20.273], [5.453, 7.316, 20.192], [9.266, 4.228, 14.324], [8.916, 1.109, 19.386], [2.826, 5.622, 24.359], [0.143, 7.379, 20.034], [10.518, 2.121, 24.309], [10.577, 2.2, 15.684], [8.078, 5.616, 24.361], [2.82, 9.122, 24.363], [10.472, 7.373, 22.352], [9.223, 7.37, 23.938], [6.1, 4.043, 18.594], [6.636, 9.118, 22.838], [0.879, 2.125, 20.679], [9.224, 0.367, 23.941], [1.026, 5.664, 20.72], [7.749, 3.864, 22.549], [4.354, 7.516, 16.092], [8.438, 3.674, 19.741], [3.97, 0.369, 23.939], [5.222, 0.368, 22.354], [7.751, 0.365, 22.552], [8.702, 6.211, 14.519], [5.223, 7.367, 22.352], [3.97, 7.371, 23.936], [3.972, 3.87, 23.94], [10.348, 0.198, 20.288], [1.265, 9.088, 20.654], [4.104, 5.912, 20.115], [1.387, 5.623, 22.832], [6.288, 7.408, 16.473], [7.156, 9.147, 16.733], [6.636, 5.617, 22.837], [7.75, 7.369, 22.55], [5.222, 3.868, 22.356], [10.474, 0.369, 22.353], [0.99, 0.39, 18.596], [10.519, 5.622, 24.306], [8.432, 2.695, 15.514], [7.343, 7.737, 14.763], [10.091, 9.416, 16.522], [2.5, 7.373, 22.544], [2.501, 0.372, 22.547], [6.467, 9.063, 20.824], [6.635, 2.115, 22.839], [8.426, 10.008, 17.915], [1.384, 9.122, 22.833], [5.413, 1.854, 17.262], [7.29, 2.243, 18.608], [10.514, 9.122, 24.308], [1.387, 2.121, 22.835], [2.825, 2.122, 24.364], [9.437, 5.971, 19.275], [6.668, 0.203, 18.782], [9.365, 8.995, 19.555], [6.608, 5.611, 20.734], [5.261, 9.118, 24.306], [9.223, 3.866, 23.936], [5.267, 2.118, 24.312], [5.269, 5.622, 24.312], [8.072, 9.118, 24.371], [2.501, 3.871, 22.549], [1.045, 7.843, 18.154], [10.299, 4.088, 20.17], [10.473, 3.867, 22.35], [5.349, 0.135, 20.203], [3.293, 3.434, 19.683], [8.162, 1.186, 16.902], [1.788, 3.744, 14.027], [5.507, 0.067, 14.917], [7.331, 9.78, 14.46], [10.226, 6.953, 13.423], [0.463, 9.459, 13.543], [2.595, 2.455, 16.754], [2.467, 0.725, 14.576], [4.231, 1.249, 15.862], [7.526, 5.823, 16.349], [1.867, 8.391, 15.722], [4.29, 8.855, 19.546], [2.113, 4.453, 15.769], [2.718, 2.051, 12.448], [2.434, 5.32, 17.285], [8.805, 0.783, 14.403], [6.612, 3.019, 14.793], [0.046, 3.706, 12.599], [4.008, 4.443, 11.091], [3.446, 0.801, 19.708], [6.522, 6.992, 18.456], [0.416, 0.568, 14.716], [8.279, 3.607, 17.251], [2.176, 2.122, 18.836], [2.541, 9.313, 18.652]]}, "run_times": ["melt and quench of 2 cells with the learned potential PET-MAD, 64 runs (170 atoms): 2,720 to 5,560 s each on 4 vCPUs (AMD EPYC, Intel Xeon).", "r²SCAN relaxation, 128 runs (170 atoms): 458 to 3,159 s each on 16 vCPUs (AMD EPYC, Intel Xeon).", "HSE06 single point, 4 runs (170 atoms): 828 to 1,350 s each on 16 vCPUs (AMD EPYC, Intel Xeon)."]}